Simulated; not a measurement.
{"formula": "Ca5Sn2", "space_group": "Ibam", "property": "Mössbauer parameters", "of": {"nucleus": "119Sn"}, "method": {"name": "r²SCAN", "program": "dft", "known_error": "In our tests its isomer shifts missed 27 measured ones by 0.12 mm/s on average, and its splittings were typically a quarter off, and too large for tin(II)."}, "notes": ["The parameters are for atoms at rest. Velocities are for the γ ray of 23.87 keV. The splitting has the sign of eQVzz, for the excited level's tabulated quadrupole moment Q of −132 mb (Stone, IAEA, INDC(NDS)-0833, 2021).", "The hyperfine field rests on the calculated magnetic order, leaves out its orbital and dipolar parts, and isn't given as a value. At Sb in Pd₂MnSb it was 15% too large (Phys. Rev. C 13, OSTI 7362589).", "The isomer shift is against CaSnO₃ or SnO₂, from the density at the nucleus by a straight line that is fitted to the measured shifts of 27 sites. How well it ranks similar crystals hasn't been tested.", "Spin–orbit coupling is left out, which can move the gradients at and beside Sn. In our tests it moved some heavy elements' by next to nothing, and Bi's in Bi₂Se₃ by over half.", "The gradients are those of the magnetic state, whose order, uneven filling of the orbitals or slight distortion can give a site a gradient or an asymmetry that the structure's symmetry forbids.", "A range runs over a site's atoms, which the magnetic state makes differ."], "caution": "The crystal's structure or ground state is in some doubt; see the notes after the results.", "values": {"sites": {"Sn": {"isomer_shift_mm_per_s": 1.79, "quadrupole_splitting_mm_per_s": 0.31, "Vzz_1e21_V_per_m2": {"from": -3.75, "to": -3.58}, "asymmetry": {"from": 0.43, "to": 0.5}, "contact_hyperfine_field_T": null}}}, "structure": {"cell": {"a": 8.371, "b": 15.458, "c": 6.948}, "sites": [["Ca", "4a", 0, 0, 0.25], ["Ca", "8g", 0, 0.2272, 0.25], ["Ca", "8j", 0.1531, 0.4167, 0], ["Sn", "8j", 0.2233, 0.6278, 0]], "relaxed_in": "r²SCAN", "starting_structure": "a calculated one from the Alexandria database"}, "ground_state": {"method": "r²SCAN", "program": "dft", "energy_above_hull_meV_per_atom": 58, "magnetic_order": "antiferromagnetic"}, "notes_on_the_results": {"notes": ["At Sn the calculation gives a contact hyperfine field of size 1.2 to 5.0 T.", "By Löwdin's projections, Sn's valence shell holds 1.45 s and 3.69 p electrons, of which the p orbital along the axis of Vzz holds 1.25 electrons, and the two across it 1.22 each on average. These counts move charge from anions to cations, so they compare only between sites with like neighbours, and to about 0.03 electron. In our tests an imbalance of under 0.2 electron followed the gradient poorly. In a few test crystals an s electron was worth about +3.6 mm/s of shift, and a p electron −0.4.", "The remaining notes are on the crystal's structure and ground state.", "Another structure of this formula, one from Alexandria in space group Cccm, lies 8 meV per atom below the crystal.", "DFT often gives a metal weak moments that the real one lacks, so this one's may not be real."]}, "run_times": {"this_property": ["r²SCAN single point with electric field gradients, 2 runs (28 atoms, spin-polarised): 1.9 min (72 k-points) and 4.5 min (120 k-points) on 16 vCPUs (Intel Xeon).", "r²SCAN single point (28 atoms, 120 k-points, spin-polarised): 7.9 min on 16 vCPUs (Intel Xeon).", "Together these used 3.8 vCPU-hours."]}}